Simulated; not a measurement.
{"series": "On MnCl₂(10-14), one Mn atom takes one Br after another", "what_changes": "their number", "about": "These values are gathered from the members' own records, and the series may have further members that aren't given here. A pair of members is compared in the methods that have both. The methods disagree on it if two put it in opposite orders, each by more than any stated margin, and it's otherwise too close to tell if one is within that margin. Signs are counted likewise. A percentage is null where the mean size is within the margin. Agreement between methods doesn't show that they're right.", "quantities": [{"quantity": "the energy to take up the last ligand from its acid, in eV", "methods_and_checks": ["A model of a step in thermal atomic layer etching. Materials and reagents are varied systematically, so this pair needn't be a known or workable etch. Each value is the energy of its equation's right side less the left, so a large positive one is a very unfavourable step. What isn't in square brackets is a gas. Each gas is the one written molecule, though some would condense or form dimers, as those of Al and Ga do strongly. Plane-wave PAW DFT, with no zero-point terms. Learned potentials proposed the structures, r²SCAN+rVV10 converged them, and any other method is a single point on those. RPBE has no dispersion term, so can put a state that dispersion binds, as it does a large adsorbed molecule, far too high. This sort missed our check against the temperatures at which chlorosilanes and TiCl₄ begin to etch fluoride powders, which tests only an order. Over 17 cases, the energy of an atom's whole removal from one flat face in r²SCAN+rVV10 put 28 of 38 like pairs (74%) in the measured order, where the mark was 75% and chance gives 50%. Those cases rest on seven slabs, and no other ligand or sort of surface was tested. With two or more ligands on the atom, one search alone can miss a far lower form. "], "members": [{"member": "1", "note": "[surface] + HBr → [Mn with 1 Br] + HCl.", "r²SCAN+rVV10": -0.11, "HSE06-D3(BJ)": -0.17, "rev-vdW-DF2": -0.1, "RPBE": -0.06, "ωB97M-V": -0.12}, {"member": "2", "note": "[Mn with 1 Br] + HBr → [Mn with 2 Br] + HCl.", "r²SCAN+rVV10": -0.1, "HSE06-D3(BJ)": -0.16, "rev-vdW-DF2": -0.09, "RPBE": -0.05, "ωB97M-V": -0.11}], "agreement": {"margin": 0.03, "all methods but RPBE": {"on_each_member's_sign": {"agree": 2, "disagree": 0}, "on_each_pair's_order": {"agree": 0, "disagree": 0, "too_close_to_tell": 1}}, "all methods": {"on_each_member's_sign": {"agree": 2, "disagree": 0}, "on_each_pair's_order": {"agree": 0, "disagree": 0, "too_close_to_tell": 1}}, "HSE06-D3(BJ) against r²SCAN+rVV10": {"on_each_member's_sign": {"agree": 2, "disagree": 0}, "on_each_pair's_order": {"agree": 0, "disagree": 0, "too_close_to_tell": 1}, "mean_difference": -0.06, "mean_absolute_difference_as_percent_of_the_mean_size": 57.1, "mean_absolute_difference_in_changes_between_members_as_percent_of_their_mean_size": null}, "rev-vdW-DF2 against r²SCAN+rVV10": {"on_each_member's_sign": {"agree": 2, "disagree": 0}, "on_each_pair's_order": {"agree": 0, "disagree": 0, "too_close_to_tell": 1}, "mean_difference": 0.01, "mean_absolute_difference_as_percent_of_the_mean_size": 9.5, "mean_absolute_difference_in_changes_between_members_as_percent_of_their_mean_size": null}, "ωB97M-V against r²SCAN+rVV10": {"on_each_member's_sign": {"agree": 2, "disagree": 0}, "on_each_pair's_order": {"agree": 0, "disagree": 0, "too_close_to_tell": 1}, "mean_difference": -0.01, "mean_absolute_difference_as_percent_of_the_mean_size": 9.5, "mean_absolute_difference_in_changes_between_members_as_percent_of_their_mean_size": null}, "RPBE against r²SCAN+rVV10": {"on_each_member's_sign": {"agree": 2, "disagree": 0}, "on_each_pair's_order": {"agree": 0, "disagree": 0, "too_close_to_tell": 1}, "mean_difference": 0.05, "mean_absolute_difference_as_percent_of_the_mean_size": 47.6, "mean_absolute_difference_in_changes_between_members_as_percent_of_their_mean_size": null}}}, {"quantity": "the energy for the atom to leave with its ligands, in eV", "methods_and_checks": ["A model of a step in thermal atomic layer etching. Materials and reagents are varied systematically, so this pair needn't be a known or workable etch. Each value is the energy of its equation's right side less the left, so a large positive one is a very unfavourable step. What isn't in square brackets is a gas. Each gas is the one written molecule, though some would condense or form dimers, as those of Al and Ga do strongly. Plane-wave PAW DFT, with no zero-point terms. Learned potentials proposed the structures, r²SCAN+rVV10 converged them, and any other method is a single point on those. RPBE has no dispersion term, so can put a state that dispersion binds, as it does a large adsorbed molecule, far too high. This sort missed our check against the temperatures at which chlorosilanes and TiCl₄ begin to etch fluoride powders, which tests only an order. Over 17 cases, the energy of an atom's whole removal from one flat face in r²SCAN+rVV10 put 28 of 38 like pairs (74%) in the measured order, where the mark was 75% and chance gives 50%. Those cases rest on seven slabs, and no other ligand or sort of surface was tested. With two or more ligands on the atom, one search alone can miss a far lower form. "], "members": [{"member": "1", "note": "[Mn with 1 Br] → [vacancy] + MnClBr.", "r²SCAN+rVV10": 2.82, "HSE06-D3(BJ)": 3.06, "rev-vdW-DF2": 2.32, "RPBE": 1.02, "ωB97M-V": 3.09}, {"member": "2", "note": "[Mn with 2 Br] → [vacancy] + MnBr₂.", "r²SCAN+rVV10": 2.81, "HSE06-D3(BJ)": 3.08, "rev-vdW-DF2": 2.32, "RPBE": 0.97, "ωB97M-V": 3.08}], "agreement": {"margin": 0.03, "all methods but RPBE": {"on_each_member's_sign": {"agree": 2, "disagree": 0}, "on_each_pair's_order": {"agree": 0, "disagree": 0, "too_close_to_tell": 1}}, "all methods": {"on_each_member's_sign": {"agree": 2, "disagree": 0}, "on_each_pair's_order": {"agree": 0, "disagree": 0, "too_close_to_tell": 1}}, "HSE06-D3(BJ) against r²SCAN+rVV10": {"on_each_member's_sign": {"agree": 2, "disagree": 0}, "on_each_pair's_order": {"agree": 0, "disagree": 0, "too_close_to_tell": 1}, "mean_difference": 0.255, "mean_absolute_difference_as_percent_of_the_mean_size": 9.1, "mean_absolute_difference_in_changes_between_members_as_percent_of_their_mean_size": null}, "rev-vdW-DF2 against r²SCAN+rVV10": {"on_each_member's_sign": {"agree": 2, "disagree": 0}, "on_each_pair's_order": {"agree": 0, "disagree": 0, "too_close_to_tell": 1}, "mean_difference": -0.495, "mean_absolute_difference_as_percent_of_the_mean_size": 17.6, "mean_absolute_difference_in_changes_between_members_as_percent_of_their_mean_size": null}, "ωB97M-V against r²SCAN+rVV10": {"on_each_member's_sign": {"agree": 2, "disagree": 0}, "on_each_pair's_order": {"agree": 0, "disagree": 0, "too_close_to_tell": 1}, "mean_difference": 0.27, "mean_absolute_difference_as_percent_of_the_mean_size": 9.6, "mean_absolute_difference_in_changes_between_members_as_percent_of_their_mean_size": null}, "RPBE against r²SCAN+rVV10": {"on_each_member's_sign": {"agree": 2, "disagree": 0}, "on_each_pair's_order": {"agree": 0, "disagree": 0, "too_close_to_tell": 1}, "mean_difference": -1.82, "mean_absolute_difference_as_percent_of_the_mean_size": 64.7, "mean_absolute_difference_in_changes_between_members_as_percent_of_their_mean_size": null}}}, {"quantity": "the energy of the whole removal from this site, in eV", "methods_and_checks": ["A model of a step in thermal atomic layer etching. Materials and reagents are varied systematically, so this pair needn't be a known or workable etch. Each value is the energy of its equation's right side less the left, so a large positive one is a very unfavourable step. What isn't in square brackets is a gas. Each gas is the one written molecule, though some would condense or form dimers, as those of Al and Ga do strongly. Plane-wave PAW DFT, with no zero-point terms. Learned potentials proposed the structures, r²SCAN+rVV10 converged them, and any other method is a single point on those. RPBE has no dispersion term, so can put a state that dispersion binds, as it does a large adsorbed molecule, far too high. This sort missed our check against the temperatures at which chlorosilanes and TiCl₄ begin to etch fluoride powders, which tests only an order. Over 17 cases, the energy of an atom's whole removal from one flat face in r²SCAN+rVV10 put 28 of 38 like pairs (74%) in the measured order, where the mark was 75% and chance gives 50%. Those cases rest on seven slabs, and no other ligand or sort of surface was tested. With two or more ligands on the atom, one search alone can miss a far lower form. "], "members": [{"member": "1", "note": "[surface] + HBr → [vacancy] + MnClBr + HCl.", "r²SCAN+rVV10": 2.71, "HSE06-D3(BJ)": 2.88, "rev-vdW-DF2": 2.22, "RPBE": 0.96, "ωB97M-V": 2.97}, {"member": "2", "note": "[surface] + 2 HBr → [vacancy] + MnBr₂ + 2 HCl.", "r²SCAN+rVV10": 2.6, "HSE06-D3(BJ)": 2.75, "rev-vdW-DF2": 2.13, "RPBE": 0.86, "ωB97M-V": 2.85}], "agreement": {"margin": 0.03, "all methods but RPBE": {"on_each_member's_sign": {"agree": 2, "disagree": 0}, "on_each_pair's_order": {"agree": 1, "disagree": 0}}, "all methods": {"on_each_member's_sign": {"agree": 2, "disagree": 0}, "on_each_pair's_order": {"agree": 1, "disagree": 0}}, "HSE06-D3(BJ) against r²SCAN+rVV10": {"on_each_member's_sign": {"agree": 2, "disagree": 0}, "on_each_pair's_order": {"agree": 1, "disagree": 0}, "mean_difference": 0.16, "mean_absolute_difference_as_percent_of_the_mean_size": 6.0, "mean_absolute_difference_in_changes_between_members_as_percent_of_their_mean_size": 18.2}, "rev-vdW-DF2 against r²SCAN+rVV10": {"on_each_member's_sign": {"agree": 2, "disagree": 0}, "on_each_pair's_order": {"agree": 1, "disagree": 0}, "mean_difference": -0.48, "mean_absolute_difference_as_percent_of_the_mean_size": 18.1, "mean_absolute_difference_in_changes_between_members_as_percent_of_their_mean_size": 18.2}, "ωB97M-V against r²SCAN+rVV10": {"on_each_member's_sign": {"agree": 2, "disagree": 0}, "on_each_pair's_order": {"agree": 1, "disagree": 0}, "mean_difference": 0.255, "mean_absolute_difference_as_percent_of_the_mean_size": 9.6, "mean_absolute_difference_in_changes_between_members_as_percent_of_their_mean_size": 9.1}, "RPBE against r²SCAN+rVV10": {"on_each_member's_sign": {"agree": 2, "disagree": 0}, "on_each_pair's_order": {"agree": 1, "disagree": 0}, "mean_difference": -1.75, "mean_absolute_difference_as_percent_of_the_mean_size": 65.7, "mean_absolute_difference_in_changes_between_members_as_percent_of_their_mean_size": 9.1}}}, {"quantity": "the energy of the whole removal from the bulk crystal, in eV", "methods_and_checks": ["A model of a step in thermal atomic layer etching. Materials and reagents are varied systematically, so this pair needn't be a known or workable etch. Each value is the energy of its equation's right side less the left, so a large positive one is a very unfavourable step. What isn't in square brackets is a gas. Each gas is the one written molecule, though some would condense or form dimers, as those of Al and Ga do strongly. Plane-wave PAW DFT, with no zero-point terms. Learned potentials proposed the structures, r²SCAN+rVV10 converged them, and any other method is a single point on those. RPBE has no dispersion term, so can put a state that dispersion binds, as it does a large adsorbed molecule, far too high. This sort missed our check against the temperatures at which chlorosilanes and TiCl₄ begin to etch fluoride powders, which tests only an order. Over 17 cases, the energy of an atom's whole removal from one flat face in r²SCAN+rVV10 put 28 of 38 like pairs (74%) in the measured order, where the mark was 75% and chance gives 50%. Those cases rest on seven slabs, and no other ligand or sort of surface was tested. With two or more ligands on the atom, one search alone can miss a far lower form. "], "members": [{"member": "1", "note": "[Mn's share of the crystal] + HBr → MnClBr + HCl.", "r²SCAN+rVV10": 2.19, "HSE06-D3(BJ)": 2.28, "rev-vdW-DF2": 1.81, "RPBE": 0.76, "ωB97M-V": 2.35}, {"member": "2", "note": "[Mn's share of the crystal] + 2 HBr → MnBr₂ + 2 HCl.", "r²SCAN+rVV10": 2.08, "HSE06-D3(BJ)": 2.15, "rev-vdW-DF2": 1.72, "RPBE": 0.66, "ωB97M-V": 2.23}], "agreement": {"margin": 0.03, "all methods but RPBE": {"on_each_member's_sign": {"agree": 2, "disagree": 0}, "on_each_pair's_order": {"agree": 1, "disagree": 0}}, "all methods": {"on_each_member's_sign": {"agree": 2, "disagree": 0}, "on_each_pair's_order": {"agree": 1, "disagree": 0}}, "HSE06-D3(BJ) against r²SCAN+rVV10": {"on_each_member's_sign": {"agree": 2, "disagree": 0}, "on_each_pair's_order": {"agree": 1, "disagree": 0}, "mean_difference": 0.08, "mean_absolute_difference_as_percent_of_the_mean_size": 3.7, "mean_absolute_difference_in_changes_between_members_as_percent_of_their_mean_size": 18.2}, "rev-vdW-DF2 against r²SCAN+rVV10": {"on_each_member's_sign": {"agree": 2, "disagree": 0}, "on_each_pair's_order": {"agree": 1, "disagree": 0}, "mean_difference": -0.37, "mean_absolute_difference_as_percent_of_the_mean_size": 17.3, "mean_absolute_difference_in_changes_between_members_as_percent_of_their_mean_size": 18.2}, "ωB97M-V against r²SCAN+rVV10": {"on_each_member's_sign": {"agree": 2, "disagree": 0}, "on_each_pair's_order": {"agree": 1, "disagree": 0}, "mean_difference": 0.155, "mean_absolute_difference_as_percent_of_the_mean_size": 7.3, "mean_absolute_difference_in_changes_between_members_as_percent_of_their_mean_size": 9.1}, "RPBE against r²SCAN+rVV10": {"on_each_member's_sign": {"agree": 2, "disagree": 0}, "on_each_pair's_order": {"agree": 1, "disagree": 0}, "mean_difference": -1.42, "mean_absolute_difference_as_percent_of_the_mean_size": 66.7, "mean_absolute_difference_in_changes_between_members_as_percent_of_their_mean_size": 9.1}}}]}